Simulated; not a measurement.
{"formula": "Ba4SeS3", "space_group": "Cmmm", "property": "point defect", "of": {"defect": "S on Se's site"}, "method": {"name": "r²SCAN+rVV10 supercell at one k-point, searched from several starting structures in PBEsol, corrected for its size, and set against HSE06's band edges", "program": "VASP 6.6.1, with our DFT code for the band edges and the permittivity, and pydefect 0.10.1 for the correction", "known_error": "This sort of defect wasn't checked systematically, but donors' levels deeper than 0.1 eV were 0.4 eV from measured ones on average, and anion vacancies' 0.6 eV, and localised holes were up to 0.8 eV too deep; formation energies were 0.5 eV off for Schottky and Frenkel pairs, nearly all in halides, and a like calculation of neutral oxygen vacancies was 0.8 eV off."}, "notes": ["Charges from +2 to −2 were calculated, in a supercell of 48 atoms whose images lie 12.1 Å apart. There, at one mean-value k-point, away from Γ, VASP relaxed 16 defect structures with PBEsol, and then, with r²SCAN+rVV10, the best at each charge that the defect held. A relaxation stops, often at its first step in the second functional, once it is predicted to gain under 4 meV more in the first or 8 meV in the second, and that gain is counted. One that runs out of steps may have up to 50 meV left. The size correction (after Kumagai and Oba) uses a static permittivity of 12.7.", "The remaining notes are on the crystal's structure and ground state.", "The gap in r²SCAN+rVV10 is typically 20 to 30% too narrow, by our tests."], "caution": "Some of these results are doubtful; see the notes after them.", "structure": {"cell": {"a": 9.118, "b": 12.894, "c": 4.558}, "sites": [["Ba", "4g", 0.2446, 0, 0], ["Ba", "4j", 0, 0.2473, 0.5], ["Se", "2c", 0.5, 0, 0.5], ["S", "2d", 0, 0, 0.5], ["S", "4e", 0.25, 0.25, 0]], "relaxed_in": "r²SCAN+rVV10", "starting_structure": "a calculated one from the Alexandria database"}, "values": {"host_band_gap_eV": 2.99, "stable_charges": [1, 0], "transition_levels": [{"charges": "+1/0", "above_valence_band_eV": 0.1, "below_conduction_band_eV": 2.89}], "formation_energy_with_fermi_level_at_valence_band_top_eV": {"+2": 0.32, "+1": -0.32, "0": -0.22}, "formation_energy_with_fermi_level_in_mid_gap_eV": -0.22, "growth_for_these_energies": {"favours_the_defect": "most", "chemical_potentials_from_elements_at_0_K_eV": {"S": -0.24, "Se": -0.14}, "in_equilibrium_with": ["the phases into which the crystal would decompose, in its place", "solid BaS from the Materials Project", "solid BaSe from the Materials Project"]}, "unpaired_electrons": {"+1": 1, "0": 0}}, "ground_state": {"method": "r²SCAN+rVV10", "program": "our DFT code", "energy_above_hull_meV_per_atom": 5, "magnetic_order": "none"}, "notes_on_the_results": {"notes": ["Its formation energy is below zero at every Fermi level, so either the crystal takes up this defect in bulk, or a competing phase that would limit it isn't listed.", "Aligned by the mean electrostatic potential, HSE06's valence-band top lies 0.37 eV below r²SCAN+rVV10's, and its conduction-band bottom 0.29 eV above r²SCAN+rVV10's, whose gap is 2.33 eV with the supercell's settings. Unless it is said below, a deep level stays put while those edges move, so its depth changes by that edge's shift.", "At the level (+1/0) the hole is localised on and around one Se (one with 6 Ba neighbours), though it is at the point of spreading. Its energy is taken from the orbital that it empties, in the distorted cell with that orbital filled, since r²SCAN would spread it out, and moves with the valence-band top from r²SCAN to HSE06.", "At a charge of 0, it has 6 Ba at 3.21 Å, where Se had 6 Ba at 3.26 Å. At a charge of +1 the defect has the localised hole. 46% of its orbital is on one Se, with 25% on one S, 6.4 Å away. The Se's 6 bonds to Ba, of 3.26 Å, change by between −0.01 and +0.09 Å.", "At a charge of +2 it or the atoms near it can rearrange, but the best such structure that was found misses being stable by 0.64 eV where it comes nearest: it has 6 Ba at 3.17 to 3.23 Å, where Se had 6 Ba at 3.26 Å, and 2 S atoms have moved 1.1 to 1.3 Å off their sites, and two S have formed a bond of 2.14 Å.", "These energies put the crystal 5 meV per atom above its competing phases of other formulas, which is within the functional's error, so it is taken as level with them, which narrows the chemical potentials' range or fixes them.", "These further numbers aren't settled. The distortion that traps the hole costs 0.46 eV, so that its light would peak at 2.43 eV.", "With the Fermi level less than 0.32 eV above the valence-band top its energy is below zero, so it would form until it had pushed the Fermi level back.", "The level (+1/0) lies so near the valence-band top that the charge +1 may not be stable. An electron that might trap itself beside it wasn't sought. Only the nearest neighbours are listed, so longer bonds may be left out. HSE06 often makes so wide a gap too narrow, by a few tenths of an eV or, in the widest, by over 2 eV, so levels may lie further from one edge or both than is given, and one just inside the true gap may be missed. The edges' error also passes into the formation energies of charged states, and of those with a shallow or localised carrier."]}, "run_times": {"this_property": ["Our DFT code, r²SCAN single point, 2 runs (8 atoms): 7 s (32 k-points) and 11 s (128 k-points) on 4 vCPUs (AMD EPYC).", "Our DFT code, r²SCAN single point with band energies, 2 runs (8 atoms, 32 k-points): 9 s (bands at 15 k-points) and 15 s (bands at 63 k-points) on 4 vCPUs (AMD EPYC).", "Our DFT code, HSE06 single point with band energies (8 atoms, 45 k-points, bands at 3 k-points): 53 s on 16 vCPUs (Intel Xeon).", "Our DFT code, r²SCAN single point with band energies (8 atoms, 105 k-points, bands at 4 k-points): 14 s on 4 vCPUs (Intel Xeon).", "Our DFT code, r²SCAN DFPT Γ-point phonons, permittivity and Born charges with their ground state (8 atoms, 54 k-points, further k-points of its own for the field's response): 37 s on 16 vCPUs (Intel Xeon).", "pydefect, finite-size charge corrections, 18 runs: 2 to 3 s each on 4 vCPUs, summing to 43 s.", "Its runs, timed or not, include those on the perfect crystal, and any on an element, but not those behind its hull of competing phases."]}}